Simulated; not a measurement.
{"formula": "Rb4Hg3F10", "space_group": "I4/mmm", "property": "electric field gradients and quadrupole couplings", "method": {"name": "r²SCAN", "program": "dft", "known_error": "These runs use's own PAW data, which differ from the ground state's."}, "notes": ["The gradients are for atoms at rest. Vzz is the tensor's principal value of largest size. A coupling is the size of eQVzz/h, for the isotope's tabulated quadrupole moment Q (Stone, IAEA, INDC(NDS)-0833, 2021). A site's number counts its element's sites in the structure's order.", "Spin–orbit coupling is left out, which can move the gradients at and beside Hg. In our tests it moved some heavy elements' by next to nothing, and Bi's in Bi₂Se₃ by over half.", "The remaining notes are on the crystal's structure and ground state.", "The gap of a halide in r²SCAN is typically 25 to 35% too narrow, by our tests.", "With spin–orbit coupling a gap in r²SCAN is usually too narrow, so it needn't be nearer the real one than the gap without."], "structure": {"cell": {"a": 4.559, "c": 31.697}, "sites": [["Rb", "4e", 0, 0, 0.2989], ["Rb", "4e", 0, 0, 0.4304], ["Hg", "2a", 0, 0, 0], ["Hg", "4e", 0, 0, 0.1431], ["F", "4c", 0, 0.5, 0], ["F", "4e", 0, 0, 0.0714], ["F", "4e", 0, 0, 0.2136], ["F", "8g", 0, 0.5, 0.1397]], "relaxed_in": "r²SCAN", "starting_structure": "a calculated one from the Alexandria database"}, "values": {"sites": {"Rb1": {"Vzz_1e21_V_per_m2": -3.76, "asymmetry": 0.0, "isotope": "87Rb", "quadrupole_coupling_size_MHz": 12.2, "highest_NQR_line_MHz": 6.08}, "Rb2": {"Vzz_1e21_V_per_m2": 0.48, "asymmetry": 0.0, "isotope": "87Rb", "quadrupole_coupling_size_MHz": 1.54, "highest_NQR_line_MHz": 0.77}, "Hg1": {"Vzz_1e21_V_per_m2": -1.81, "asymmetry": 0.0, "Vzz_axis": "along c (towards a neighbouring F)", "isotope": "201Hg", "quadrupole_coupling_size_MHz": 17.0, "highest_NQR_line_MHz": 8.48}, "Hg2": {"Vzz_1e21_V_per_m2": -5.9, "asymmetry": 0.0, "Vzz_axis": "along c (towards a neighbouring F)", "isotope": "201Hg", "quadrupole_coupling_size_MHz": 55.2, "highest_NQR_line_MHz": 27.6}, "F1": {"Vzz_1e21_V_per_m2": 11.1, "asymmetry": 0.02}, "F2": {"Vzz_1e21_V_per_m2": 11.7, "asymmetry": 0.0}, "F3": {"Vzz_1e21_V_per_m2": 7.43, "asymmetry": 0.0}, "F4": {"Vzz_1e21_V_per_m2": 10.4, "asymmetry": 0.04}}}, "ground_state": {"method": "r²SCAN", "program": "dft", "energy_above_hull_meV_per_atom": 6, "magnetic_order": "none"}, "notes_on_the_results": {"notes": ["We haven't compared a gradient at Hg1 and Hg2 with measurement, so the known error doesn't cover it."]}, "run_times": {"this_property": ["r²SCAN single point with electric field gradients (17 atoms, 128 k-points): 16 s on 4 vCPUs (Intel Xeon)."]}}